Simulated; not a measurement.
{"formula": "InCrO4F", "space_group": "C2/m", "property": "surface energy and band edges", "of": {"face": "(0 0 1)", "termination": "O, with Cr at 1.59 Å beneath it as cut"}, "method": {"name": "r²SCAN on a slab, with HSE06 for the band edges that are marked so", "program": "dft", "known_error": "In our tests on ten faces, ionisation energies were on average 0.4 eV off in HSE06 and 0.8 in r²SCAN, and up to 1.1 and 1.7 too low (MgO), and seven faces' affinities 0.3 and 0.4 eV off on average, and up to 0.9 and 1.2; the surface energy is untested."}, "notes": ["The band edges are the crystal's own, and leave out the face's states in the gap.", "The cut isn't flat, but goes round some atoms.", "The cut breaks 6.7 In–O (2.13 Å) bonds per nm², for the two new faces together.", "The slab is bare and stoichiometric. A learned potential (PET-OMat) chose its cut and starting positions, from which r²SCAN relaxed it, with its middle held. A reconstruction may have been missed.", "The remaining notes are on the crystal's structure and ground state.", "In a chromate or an alkali metal's vanadate, the gap in r²SCAN can be too wide, as four were by 15 to 23% in our tests."], "structure": {"cell": {"a": 8.607, "b": 6.9, "c": 8.431, "beta": 119.31}, "sites": [["In", "4i", 0.1744, 0, 0.2082], ["Cr", "4i", 0.3528, 0, 0.6885], ["O", "4i", 0.1998, 0, 0.4724], ["O", "4i", 0.4515, 0, 0.2982], ["O", "8j", 0.1703, 0.3081, 0.2114], ["F", "4i", 0.1065, 0, 0.9325]], "relaxed_in": "r²SCAN", "starting_structure": "a calculated one from the Alexandria database", "slab": {"atoms": 42, "thickness_A": 22.1, "surface_cell": {"a": 5.52, "b": 5.52, "gamma": 102.6}}}, "values": {"surface_energy_J_per_m2": 0.52, "ionisation_energy_eV": 9.04, "electron_affinity_eV": 6.31, "ionisation_energy_hse06_eV": 9.76, "electron_affinity_hse06_eV": 5.94, "gap_at_face_eV": 2.19, "filled_surface_states_above_valence_top_eV": 0.54, "tensile_surface_stress_averaged_over_directions_N_per_m": 1.2, "outer_atoms_move_out_from_slab_middle_A": {"O": 0.1}}, "ground_state": {"method": "r²SCAN", "program": "dft", "energy_above_hull_meV_per_atom": 0, "magnetic_order": "none"}, "notes_on_the_results": {"notes": ["Another cut of this face gives 0.54 J/m²."]}, "run_times": {"this_property": ["The learned potential PET-OMat, first guess at the structure, which DFT may not use (14 atoms): 10 s on 4 vCPUs (AMD EPYC).", "The learned potential PET-OMat, screening and relaxations of candidate slabs, 3 runs (at most 128 atoms): from 1.9 min (1 face) to 13 min (14 faces) on 16 vCPUs (AMD EPYC), summing to 17 min.", "r²SCAN relaxation in a fixed cell, 8 runs (cell with vacuum): from 12 s (28 atoms, 9 k-points, 7 steps) to 47 s (70 atoms, 9 k-points, 7 steps) on 16 vCPUs, summing to 3.3 min.", "r²SCAN single point, 7 runs (cell with vacuum): from 13 s (42 atoms, 6 k-points) to 22 s (56 atoms, 12 k-points) on 16 vCPUs (AMD EPYC), summing to 2.0 min.", "r²SCAN single point, 8 runs: from 10 s (14 atoms, 54 k-points) to 29 s (28 atoms, 16 k-points, cell with vacuum) on 4 vCPUs (AMD EPYC), summing to 2.2 min.", "r²SCAN single point with band energies, 4 runs (cell with vacuum): from 28 s (42 atoms, 16 k-points, bands at 24 k-points) to 47 s (56 atoms, 12 k-points, bands at 29 k-points) on 16 vCPUs (AMD EPYC), summing to 2.4 min.", "r²SCAN single point with band energies, 2 runs (14 atoms, bands at 1 k-point): 8 s (48 k-points) and 8 s (45 k-points) on 4 vCPUs (AMD EPYC).", "HSE06 single point with band energies (14 atoms, 48 k-points, bands at 2 k-points): 12 s on 16 vCPUs (AMD EPYC).", "HSE06 single point, 4 runs (cell with vacuum): from 24 s (28 atoms, 9 k-points) to 68 s (42 atoms, 6 k-points) on 16 vCPUs (AMD EPYC), summing to 2.6 min.", "Together these used 7.5 vCPU-hours.", "These runs were for 4 cuts of its faces together."]}}